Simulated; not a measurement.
{"formula": "Tl2ZnPu3O12", "space_group": "P-1", "property": "magnetic ordering temperature, exchange couplings and magnons", "method": {"name": "r²SCAN+U (U = 1 eV on Pu) fit to collinear orders' energies, with a classical Monte Carlo", "program": "The DFT code and UppASD 6.0.2", "known_error": "Our tests had too few crystals with such spins to give its error."}, "notes": ["These values belong to the calculated collinear order, which may well not be the real one, and another order would have others.", "The couplings are from the energies of collinear orders, with the relaxed crystal held. 27 runs were made, in cells of up to 36 atoms. The k-meshes have 18 to 36 points.", "The Curie–Weiss temperature is much rougher than an ordering temperature, and can have the wrong sign where couplings compete.", "With a U the couplings and magnons may still be too strong. Classical spins order too low, which can hide that in the temperature.", "An element's sites are numbered as they come in the structure.", "The remaining notes are on the crystal's structure and ground state.", "With spin–orbit coupling a gap in r²SCAN+U is usually too narrow, so it needn't be nearer the real one than the gap without.", "r²SCAN+U can choose the wrong magnetic order, or give one to a crystal that really has none.", "With a U, an order of the f orbitals can distort a crystal far more than it really does."], "caution": "The crystal's structure or ground state is in some doubt; see the notes after the results.", "values": {"curie_temperature_K": null}, "structure": {"cell": {"a": 7.301, "b": 7.351, "c": 7.427, "alpha": 64.76, "beta": 64.72, "gamma": 64.99}, "sites": [["Tl", "2i", 0.4935, 0.3584, 0.3014], ["Zn", "1a", 0, 0, 0], ["Pu", "1b", 0, 0, 0.5], ["Pu", "1c", 0, 0.5, 0], ["Pu", "1d", 0.5, 0, 0], ["O", "2i", 0.0556, 0.0618, 0.683], ["O", "2i", 0.0685, 0.66, 0.7061], ["O", "2i", 0.0677, 0.6871, 0.0524], ["O", "2i", 0.2979, 0.9317, 0.3482], ["O", "2i", 0.32, 0.9457, 0.9261], ["O", "2i", 0.3401, 0.319, 0.9388]], "relaxed_in": "r²SCAN+U (U = 1 eV on Pu)", "starting_structure": "a calculated one from the Alexandria database"}, "ground_state": {"method": "r²SCAN+U", "program": "dft", "energy_above_hull_meV_per_atom": 222, "magnetic_order": "ferrimagnetic", "kind_of_order_is_decided_in_this_method": false}, "notes_on_the_results": {"notes": ["Because of the f moments of Pu, none of the figures below is given as a value.", "They are fitted to E = −Σ J e·e over pairs of unit vectors, so a positive J favours parallel spins. There are 7 couplings, out to 6.8 Å, which take in those of longer bonds. Of the couplings, 1 is too small to tell from none, and taken as none. The fit misses the energies by 0.17 meV per spin, where those energies span 5.7 meV per spin. So large a misfit could hide weak couplings that matter, so the results are rough. The spins are Pu1 1.0, Pu3 2.0 and Pu2 1.0 μB, by the orders' net moments. Spin–orbit coupling is left out, and the functional describes the f moments of Pu badly, so what follows may be far from the truth.", "The chief couplings in meV, each with the first atom's number of such neighbours and how their spins lie: Pu3–Pu2 +1.23 (2 at 3.94 Å, parallel), −0.44 (2 at 6.18 Å, parallel); Pu1–Pu3 +0.82 (2 at 3.94 Å, opposed), −0.39 (2 at 6.22 Å, opposed); Pu1–Pu2 −2.39 (2 at 3.96 Å, opposed), −0.22 (2 at 6.81 Å, opposed).", "All of one atom's couplings add up to: Pu1 +4.35, Pu3 +0.71, Pu2 +6.78 meV. In such a sum each counts as positive where it favours this order. In the model, parallel spins lie 2.9 meV per spin above this order, with the structure held.", "Cooled in UppASD, the model ends in a spiral or canted state, 0.12 meV per spin below this order. That gain is 5.9% of the cooled state's energy. In that state the Pu1–Pu3 pairs at 3.94 Å that are opposed in this order have a mean cosine of −0.49, and the Pu3–Pu2 pairs at 6.18 Å that are parallel in this order have a mean cosine of −0.48. The gain is under twice what the fit misses its own energies by, so it doesn't show which state is really lower.", "In a classical Monte Carlo (UppASD) the cooled state orders at 6.7 K, against 21 K in mean field. That state isn't the collinear order that was calculated. The Curie–Weiss temperature is −0.47 K for these classical spins. In a ferrimagnet the Curie–Weiss temperature describes only the susceptibility far above the transition, and says little about the transition itself.", "With the same couplings, quantum spins that all had one S would have mean-field and Curie–Weiss temperatures (S + 1)/S times as large as these classical ones. But the model's moments differ in size, and if the real spins do too, no such factor holds.", "The remaining notes are on the crystal's structure and ground state.", "The crystal's relaxation moved far from the starting structure.", "The crystal's relaxation began in space group R-3m with 18 atoms in the primitive cell, and didn't keep that symmetry.", "The ground state's moments on plutonium are the spins alone, without the orbital moments that spin–orbit coupling brings. The real moments on plutonium, and their order, may be quite different, or they may vanish.", "The magnetic order is undecided, since the lowest states are too close to rank with confidence.", "The gap depends on the order: in r²SCAN+U and on the same k-points, another state, with opposed spins and no net moment, has a gap that is 0.06 eV wider."]}, "run_times": {"this_property": ["r²SCAN+U single point, 27 runs (spin-polarised): from 23 s (18 atoms, 36 k-points) to 3.8 min (36 atoms, 18 k-points) on 16 vCPUs, summing to 29 min.", "UppASD, classical Heisenberg Monte Carlo temperature scan with the model's ground state (3 spins and 12 couplings per cell, supercells of some thousands of spins): 28 s on 16 vCPUs (Intel Xeon).", "Together these used 7.7 vCPU-hours."]}}